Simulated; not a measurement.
{"formula": "KNpTe2", "space_group": "R-3m", "property": "band gap", "method": {"name": "HSE06, without phonons or spin–orbit coupling", "program": "dft", "known_error": "We have no test on such magnets, and in our tests on four magnetic dioxides of actinides HSE06 missed the measured gap by 0.3 eV on average."}, "notes": ["The least direct gap is taken within one spin.", "Spin–orbit coupling, which is left out, splits the 5f bands of neptunium, and may change this gap markedly.", "HSE06 with spin–orbit coupling isn't set up here for magnets.", "Coordinates of k are in the reciprocal axes of the conventional cell.", "The remaining notes are on the crystal's structure and ground state.", "A partly filled 5f shell has several states in r²SCAN, and a calculation can end in one that is up to 0.1 eV per atom above the lowest, with another gap and another ranking of the magnetic orders.", "The ground state's moments on neptunium are the spins alone, without the orbital moments that spin–orbit coupling brings. The real moments on neptunium, and their order, may be quite different, or they may vanish.", "The ground state's two gaps alone don't show whether spin–orbit coupling has inverted the bands.", "r²SCAN+rVV10 can choose the wrong magnetic order, or give one to a crystal that really has none."], "caution": "Some of these results are doubtful; see the notes after them.", "values": {"band_gap_eV": 1.18, "gap_type": "indirect", "valence_top_at": "Γ", "conduction_bottom_at": "zone-boundary point k = (0, 0.5, 1)", "least_direct_gap_eV": 1.73, "least_direct_gap_at": "zone-boundary point k = (0, 0.5, 1)", "band_gap_with_spin_orbit_eV": null}, "structure": {"cell": {"a": 4.583, "c": 24.282}, "sites": [["K", "3a", 0, 0, 0], ["Np", "3b", 0, 0, 0.5], ["Te", "6c", 0, 0, 0.239]], "relaxed_in": "r²SCAN+rVV10", "starting_structure": "a calculated one from the Alexandria database"}, "ground_state": {"method": "r²SCAN+rVV10", "program": "dft", "energy_above_hull_meV_per_atom": 0, "band_gap_eV": 0.68, "band_gap_with_spin_orbit_eV": 0.33, "magnetic_order": "ferromagnetic", "kind_of_order_is_decided_in_this_method": false}, "notes_on_the_results": {"notes": ["Both edges belong to the majority spin.", "HSE06's state is the lower of two that were found with the d or f orbitals filled differently, by 24 meV per atom.", "The remaining notes are on the crystal's structure and ground state.", "The magnetic order is undecided, since the lowest states are too close to rank with confidence.", "The gap depends on the order: in r²SCAN+rVV10 and on the same k-points, another state, with opposed spins and no net moment, has a gap that is 0.16 eV wider.", "A distortion to a lower symmetry strains the crystal by up to 0.4%, which is averaged out in the structure that is given.", "The magnetic order is in doubt, since the runs that ranked the orders may have filled the orbitals differently."]}, "run_times": {"this_property": ["HSE06 single point with band energies, 2 runs (4 atoms, 64 k-points, bands at 6 k-points, spin-polarised): 2.7 to 5.6 min each on 16 vCPUs (Intel Xeon).", "PBEsol+U single point, 3 runs (4 atoms, 24 k-points, spin-polarised): 5 to 49 s each on 4 vCPUs (Intel Xeon), summing to 72 s.", "PBEsol+U search for the lowest filling of the orbitals (4 atoms, 24 k-points, spin-polarised, light settings): 45 s on 4 vCPUs (Intel Xeon).", "Together these used 2.3 vCPU-hours."]}}